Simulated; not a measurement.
{"formula": "CeCuNpS4", "space_group": "P2_1/m", "property": "Bader charges", "method": {"name": "r²SCAN, with Bader's analysis of the density", "program": "our DFT code", "known_error": "In our tests on over 100 crystals, our DFT code's and VASP's mean charges of an element differed by 0.01 e in the median, and by about 0.3 e at most, in perchlorates, where our DFT code's match a calculation with all the electrons."}, "notes": ["Sites are numbered by element in the order of the structure's list, and are given only where an element's atoms differ by 0.05 e or more.", "A Bader charge is not an oxidation state: in a salt it's usually smaller, and in an alloy it also counts how the atoms share the space.", "Our own script averages the atoms' charges, and gives any maximum of the density on a bond between two like atoms of a non-metal or metalloid to those atoms.", "The values leave out spin–orbit coupling.", "The remaining notes are on the crystal's structure and ground state.", "r²SCAN leaves the 4f electron of trivalent Ce at the Fermi level, which can make an insulator a metal. A partly filled 4f shell has several states in r²SCAN, and a calculation can end in one that is up to 0.1 eV per atom above the lowest.", "A partly filled 5f shell has several states in r²SCAN, and a calculation can end in one that is up to 0.1 eV per atom above the lowest, with another gap and another ranking of the magnetic orders.", "The ground state's moments on neptunium are the spins alone, without the orbital moments that spin–orbit coupling brings. The real moments on neptunium, and their order, may be quite different, or they may vanish.", "r²SCAN puts the filled 5f levels of neptunium too high and the empty ones too low, which can close a gap.", "r²SCAN can give a metal moments that are too large, or that the real one lacks, and can choose the wrong order."], "caution": "Some of these results are doubtful; see the notes after them.", "values": {"mean_charges_e": null}, "structure": {"cell": {"a": 6.677, "b": 5.772, "c": 8, "beta": 107.25}, "sites": [["Ce", "2e", 0.2683, 0.25, 0.0686], ["Cu", "2e", 0.7561, 0.25, 0.6884], ["Np", "2e", 0.2525, 0.25, 0.5646], ["S", "2e", 0.5723, 0.25, 0.4005], ["S", "2e", 0.57, 0.25, 0.8845], ["S", "4f", 0.0139, 0.5131, 0.7518]], "relaxed_in": "r²SCAN", "starting_structure": "a calculated one from the Alexandria database"}, "ground_state": {"method": "r²SCAN", "program": "our DFT code", "energy_above_hull_meV_per_atom": 58, "magnetic_order": "antiferromagnetic", "kind_of_order_is_decided_in_this_method": false}, "notes_on_the_results": {"notes": ["A run for this analysis departs from the ground state's: a moment differs by 7.19 μB. So one of the two isn't converged, or they are in different states. For that reason its figures, which follow, don't count as the crystal's values.", "Bader charges, in e, as each element's mean: Ce +1.89, Cu +0.49, Np +1.89 and S −1.07.", "Where an element's atoms differ, their charges by site are: S1 −1.16, S2 −1.17 and S3 −0.97.", "The atoms' regions have mean volumes, in Å³, of: Ce 19.7, Cu 11.9, Np 20.0 and S 23.9.", "The remaining notes are on the crystal's structure and ground state.", "The magnetic order is undecided, since the lowest states are too close to rank with confidence.", "In its magnetic order, a distortion strains the crystal by up to 0.3% and shifts atoms by up to 0.02 Å, which is averaged out in the structure that is given.", "Spin–orbit coupling takes the ground state's density of states at the Fermi level from 0.31 to 0.17 per eV per atom."]}, "run_times": {"this_property": ["Our DFT code, r²SCAN single point with Bader charges, with its SCF unconverged (28 atoms, 168 k-points, spin-polarised): 11 min on 16 vCPUs (AMD EPYC).", "Our DFT code, r²SCAN single point with Bader charges (28 atoms, 168 k-points, spin-polarised): 78 min on 32 vCPUs (Intel Xeon).", "Together these used 44 vCPU-hours."]}}